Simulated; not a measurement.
{"formula": "RaCa2In6O12", "space_group": "P-6", "property": "spin–orbit splittings at the band edges", "method": {"name": "r²SCAN with spin–orbit coupling", "program": "dft", "known_error": "In our tests on 11 semiconductors with no atom heavier than tellurium, r²SCAN's split-off energies were typically 5% under the measured ones (in Carrier and Wei, arXiv:cond-mat/0403409), while its gaps are usually too narrow, and its spin splittings have had only one test against measurement (Sakano et al., arXiv:1205.3005)."}, "notes": ["The bands, and so the gap, were made self-consistent with spin–orbit coupling, with no atom moved.", "Coordinates of k are in the reciprocal axes of the conventional cell.", "The remaining notes are on the crystal's structure and ground state.", "Nearly all the compounds of Ra from which the hull is built are copies of like elements' compounds, so a missing competing phase is likelier than usual.", "The gap in r²SCAN is typically 20 to 30% too narrow, by our tests."], "structure": {"cell": {"a": 9.948, "c": 3.259}, "sites": [["Ra", "1a", 0, 0, 0], ["Ca", "1c", "1/3", "2/3", 0], ["Ca", "1f", "2/3", "1/3", 0.5], ["In", "3j", 0.0055, 0.3548, 0], ["In", "3k", 0.3539, 0.3493, 0.5], ["O", "3j", 0.1148, 0.799, 0], ["O", "3j", 0.5316, 0.3975, 0], ["O", "3k", 0.1302, 0.5286, 0.5], ["O", "3k", 0.2902, 0.1033, 0.5]], "relaxed_in": "r²SCAN", "starting_structure": "a guess, made by putting other elements into another crystal's structure, with its cell estimated from like compounds, by learned potentials and a fit to DFT's volumes"}, "values": {"r²SCAN_gap_without_the_coupling_eV": 2.67, "r²SCAN_gap_with_the_coupling_eV": 2.67, "valence_top_at": "near k = (0.03, 0.1, 0.09)", "conduction_bottom_at": "Γ", "valence_spin_splitting_meV": 2, "conduction_spin_splitting_meV": 0, "conduction_spin_splitting_coefficient_α_eV_Å": "under 0.05"}, "ground_state": {"method": "r²SCAN", "program": "dft", "energy_above_hull_meV_per_atom": 0, "magnetic_order": "none"}, "notes_on_the_results": {"notes": ["Without the coupling, neither edge is a threefold level that lies clear of the other bands, so no split-off energy is given.", "Spins at the valence edge: the band's two branches lie 1.9 meV apart. The edge lies 0.192 Å⁻¹ from Γ, where time reversal makes them meet, and 23 meV higher than the band there. That is more than the splitting, so the edge has been moved by something else, and no linear coefficient describes it.", "Spins at the conduction edge: the band's two branches lie within 1 meV of each other. Near Γ they have no splitting that is linear in k, or one with a coefficient under 0.05 eV Å."]}, "run_times": {"this_property": ["r²SCAN+SOC single point with band energies (21 atoms, 63 k-points, with a search for the band edges over many further k-points): 11 min on 16 vCPUs (Intel Xeon)."]}}